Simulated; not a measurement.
{"film": "amorphous InGaZnO₄ (cooled at 270 K/ps)", "defect": "an oxygen vacancy", "method": "Plane-wave PAW DFT in VASP 6.6.1, with the potentials In_d, Ga_d_GW, Zn, O and H, at 450 eV, in a periodic amorphous cell of about 72 metal atoms, made self-consistent at the one k-point (¼, ¼, ¼). Each run begins with a rough one in PBEsol, which in a charged cell gives a BRMIX warning, as it starts from neutral atoms. Every run is a single point at a structure that r²SCAN relaxed in our DFT code, in a cell that a learned potential had quenched. A defect's structure is a minimum from a search about one site. It needn't be the lowest there, nor its charge the stable one. The cell has one defect for about 100 O, and a uniform background cancels any charge. Its O are matched to the perfect film's by the least movement, which also names any vacant site, and a distance from the defect is from the nearest of that site and its H. r²SCAN and LAK are meta-GGAs, and HSE06 is a screened hybrid. A shift is a core electron's binding energy, as XPS sees it, less its element's mean in the perfect cell. An initial-state shift has no hole, and is that of the depth of r²SCAN's 1s level, for the metals too. A shift with the hole comes from the cost in total energy of taking an electron from one atom's O 1s, In 3d, Ga 2p or Zn 2p shell and out of the cell, while the valence electrons relax, without spin, and the atoms and the other core electrons are held. That cost less the 1s level's depth is set against its mean over eight O, or two atoms of that metal, drawn at random from the perfect cell, and the difference is added to the initial-state shift. A defect's cell is aligned with the perfect one on the levels of the half of the atoms that lie furthest from the defect. The atoms described are any hydroxyl's O, the nearest metal to any H on metal and, where electrons are trapped, the nearby metal or pair of metals whose spheres gain most s electrons in r²SCAN. Beside an H, those must also match the metals that hold the electrons in our DFT code. If that leaves no O or no metal, the most changed one is added, which is that within 4 Å whose 1s level the defect moves most, up or down. In, Ga and Zn count as bonded to O within 2.65, 2.35 and 2.5 Å, and to H within 2.45, 2.2 and 2.25, and H to O within 1.3.", "film's_making": "The film is modelled by 8 cubic, periodic and stoichiometric cells of 168 atoms, with no surface and no hydrogen of their own. A learned potential cooled each from a melt, at 270 K/ps from 1,900 to 700 K, at no pressure. r²SCAN relaxed the cells to zero pressure, though a cube keeps a shear stress of about 1 GPa, and aged them: it put a vacancy (neutral, and +2) or a proton at each O, or a hydride beside each metal atom, relaxed, undid that and relaxed again, and kept any form that was over 0.04 eV lower with no O–O or metal–metal bond. A wider search can still find lower ones. A sputtered or ALD film isn't made so, and its structure may differ.", "known_errors": "An initial-state shift can have the wrong sign beside a defect: in our first 450 or so defects, r²SCAN's hole added 0.4 to 1.0 eV at a hydroxyl, and took 0.3 to 1.0 eV from a metal with trapped electrons, 0.2 ± 0.1 from a hydride's metal and 0.1 ± 0.2 from an O beside a vacancy. Beside a charged defect that was alone, with no free carriers, the shifts would be roughly 0.2 eV higher for each positive charge and lower for each negative one, which can be 100% of them, and that isn't added. The few drawn atoms leave the zero of the shifts with a hole unsure by about 0.04 eV, or 8% of a shift of 0.5 eV. In five defects' cells, a cutoff of 600 eV or four k-points moved r²SCAN's shifts by at most 0.01 eV, or 2% of their mean size. Between gases, such shifts were within about 5% of those of PySCF with all electrons, though each metal had only two or three gases. No larger cell was tried, and no second code has repeated a film.", "lab_check": "Against hydroxyls' measured O 1s shifts in eight crystalline hydroxides and oxyhydroxides, r²SCAN's were 14% (0.16 eV) off on average, mostly too small, which passes our bar of 25%. LAK's and HSE06's were 12% off. In amorphous InGaZnO₄, ZnGa₂O₄ and ZnAl₂O₄, seven separations of O 1s from a metal's line, less the same in that metal's own oxide, were 92% (0.23 eV) off in r²SCAN, which misses that bar, though the sources themselves scatter by 0.1 to 0.3 eV. The shifts of metal–metal bonds in GaSe and InSe had the right sign and were 33% too small, but are too few for a test. No shift at a vacancy or a hydride was checked.", "series": "XPS shifts: oxygen vacancies in amorphous InGaZnO₄ (cooled at 270 K/ps)", "cell": {"name": "cell 8, site 81", "atoms_with_no_defect": "In24 Ga24 Zn24 O96", "side_Å": 12.96, "film's_density_g/cm³": 5.75}, "charge": "0", "metals_about_the_vacant_site_in_the_perfect_film": "In3Ga", "atoms_within_4_Å_of_the_defect_or_described_below,_by_their_numbers_in_this_cell,_xyz_in_Å": "the vacant site: 0.00 0.00 0.00; In 13: 0.82 -0.75 0.99; In 1: -0.73 1.43 1.28; O 117: 0.24 -2.36 -0.23; In 11: -1.42 -1.45 -1.27; O 93: 0.36 -0.65 -2.61; O 132: 2.30 1.39 -0.62; Ga 33: 1.55 0.71 -2.19; O 105: 0.28 2.13 -2.23; O 127: -2.40 0.15 -2.09; O 81: 0.51 -0.96 3.04; O 112: 2.93 -0.83 1.35; O 91: -2.61 -2.05 0.34; O 158: 2.72 -1.65 -1.45; O 148: -2.44 0.56 2.46; O 103: 0.51 3.31 1.08; In 5: 1.26 3.33 -0.83; Ga 27: 1.47 -3.02 -1.46; O 87: -2.12 2.98 1.12", "atoms": [{"line": "O 1s of atom 81", "is": "the most changed O within 4 Å", "neighbours_(and_how_many_O_each_metal_has)": "In at 2.09 Å (3 O), In at 2.20 Å (5 O), In at 2.30 Å (6 O)", "from_the_defect_Å": 3.23, "in_the_perfect_film": "In at 2.03 Å (5 O), In at 2.15 Å (5 O), In at 2.28 Å (6 O)", "moved_from_there_Å": 0.7, "initial-state_shift_in_r²SCAN_eV": -0.49, "of_which_the_change_from_the_perfect_film_eV": -0.45, "shift_with_the_hole_eV": {"r²SCAN": -0.85, "LAK": -0.84, "HSE06": -0.9}}, {"line": "In 3d of atom 1", "is": "a metal with a share of the trapped electrons", "neighbours": "O at 2.09, 2.22, 2.25 and 2.26 Å; nearest metal In at 2.68 Å", "from_the_defect_Å": 2.05, "in_the_perfect_film": "O at 2.11, 2.13, 2.21, 2.21, 2.28 and 2.28 Å; nearest metal Ga at 2.87 Å", "moved_from_there_Å": 0.29, "s_electrons_gained_in_r²SCAN": 0.17, "initial-state_shift_in_r²SCAN_eV": 0.45, "of_which_the_change_from_the_perfect_film_eV": 0.3, "shift_with_the_hole_eV": {"r²SCAN": -0.03, "LAK": -0.08, "HSE06": -0.07}}, {"line": "In 3d of atom 13", "is": "a metal with a share of the trapped electrons", "neighbours": "O at 2.09, 2.10 and 2.15 Å; nearest metal In at 2.68 Å", "from_the_defect_Å": 1.49, "in_the_perfect_film": "O at 2.03, 2.05, 2.20, 2.20 and 2.24 Å; nearest metal In at 3.08 Å", "moved_from_there_Å": 0.87, "s_electrons_gained_in_r²SCAN": 0.1, "initial-state_shift_in_r²SCAN_eV": 0.68, "of_which_the_change_from_the_perfect_film_eV": 0.2, "shift_with_the_hole_eV": {"r²SCAN": 0.26, "LAK": 0.21, "HSE06": 0.26}}], "other_atoms_within_4_Å": {"columns": "the atom (and its neighbours), its distance from the defect in Å, its initial-state shift in r²SCAN, and the change in that from the perfect film, in eV", "rows": ["O 117 (In2Ga) 2.39 0.43 0.20", "In 11 (5 O, was 6 O) 2.39 0.04 0.36", "O 93 (InGa2) 2.72 0.33 0.17", "O 132 (InGaZn, was InGaZn2) 2.76 0.07 -0.17", "Ga 33 (4 O) 2.78 0.43 -0.17", "O 105 (InGa2) 3.10 0.26 -0.01", "O 127 (InGaZn) 3.18 -0.50 0.25", "O 112 (In2GaZn) 3.34 1.02 0.10", "O 91 (In3) 3.34 -0.28 -0.01", "O 158 (Ga2Zn) 3.49 0.19 -0.39", "O 148 (In4) 3.51 0.06 0.04", "O 103 (In2GaZn) 3.52 -0.52 0.04", "In 5 (5 O) 3.66 -0.27 -0.07", "Ga 27 (4 O) 3.67 0.07 -0.06", "O 87 (In2GaZn) 3.82 -0.05 0.12"]}, "initial-state_shifts_in_r²SCAN_of_the_cell's_95_O": {"mean_change_from_the_perfect_film_of_the_12_within_4_Å_eV": -0.01, "greatest_eV": {"here": 1.22, "at_the_same_sites_in_the_perfect_film": 0.92}, "number_over_+0.8_eV": {"here": 4, "at_the_same_sites_in_the_perfect_film": 5}}, "mean_seconds_for_one_hole_on_16_vCPUs,_with_the_last_two_starting_from_r²SCAN's_orbitals": {"the start in PBEsol": 271, "r²SCAN": 500, "LAK": 587, "HSE06": 2973}, "run_times": ["r²SCAN ground state, with core levels and field gradients, in VASP, 2 runs (167 to 168 atoms): 765 to 873 s each on 16 vCPUs (Intel Xeon).", "single points with a core hole in r²SCAN, then LAK, then HSE06, in VASP, 3 runs (167 atoms): 3,980 to 4,790 s each on 16 vCPUs (AMD EPYC, Intel Xeon).", "LAK ground state, with core levels and field gradients, in VASP (167 atoms): 829 s on 16 vCPUs (AMD EPYC).", "HSE06 ground state, with core levels and field gradients, in VASP (167 atoms): 4,100 s on 16 vCPUs (AMD EPYC)."]}